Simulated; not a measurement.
{"formula": "CH3EuO7S", "space_group": "P4_1", "property": "magnetic ordering temperature, exchange couplings and magnons", "method": {"name": "r²SCAN+U (U = 5.4 eV on Eu) linear response, with a classical Monte Carlo", "program": "The DFT code and UppASD 6.0.2", "known_error": "Our tests had too few crystals with such spins to give its error."}, "notes": ["These values belong to the calculated collinear order, which may well not be the real one, and another order would have others.", "The spins are turned slightly, with all the electrons free to relax, and the energy is mapped on E = −Σ J e·e over pairs of unit vectors, so a positive J favours parallel spins.", "The response is on a k-mesh of 54 points, with 532 empty bands and a smearing of 0.05 eV.", "The Curie–Weiss temperature is much rougher than an ordering temperature, and can have the wrong sign where couplings compete.", "With the same couplings, quantum spins S would have mean-field and Curie–Weiss temperatures (S + 1)/S times as large as these classical ones.", "The model leaves out the spins' dipolar energy, which matters where they order at a few kelvin.", "With a U the couplings and magnons may still be too strong. Classical spins order too low, which can hide that in the temperature.", "The remaining notes are on the crystal's structure and ground state.", "r²SCAN puts Eu's filled 4f levels too high, which narrows the gap of a compound of divalent Eu or closes it, and its volume can be 5% too small. It also binds trivalent Eu too weakly, by about 0.6 eV for each Eu atom beyond its usual error, in our test against measurement.", "Beside the open 4f shell of trivalent Ce, Eu or Yb, the gap in r²SCAN+rVV10 usually opens at the 4f levels, and was 4 to 8 times too narrow in our tests on five oxides.", "r²SCAN+rVV10 can choose the wrong magnetic order, or give one to a crystal that really has none."], "caution": "Some of these results are doubtful; see the notes after them.", "structure": {"cell": {"a": 6.905, "c": 11.47}, "sites": [["Eu", "4a", 0.1213, 0.3785, 0], ["H", "4a", 0.0458, 0.8724, 0.043], ["H", "4a", 0.1789, 0.6074, 0.2224], ["H", "4a", 0.3879, 0.5524, 0.1798], ["C", "4a", 0.1301, 0.8757, 0.9621], ["S", "4a", 0.2251, 0.386, 0.6885], ["O", "4a", 0.037, 0.8223, 0.668], ["O", "4a", 0.0962, 0.385, 0.7905], ["O", "4a", 0.1102, 0.4225, 0.5829], ["O", "4a", 0.1741, 0.7182, 0.9135], ["O", "4a", 0.1986, 0.6798, 0.4229], ["O", "4a", 0.257, 0.5833, 0.1533], ["O", "4a", 0.3748, 0.5403, 0.7019]], "relaxed_in": "r²SCAN+rVV10", "starting_structure": "a measured one from the Crystallography Open Database"}, "values": {"curie_temperature_K": null}, "ground_state": {"method": "r²SCAN+rVV10", "program": "dft", "energy_above_hull_meV_per_atom": 43, "magnetic_order": "ferromagnetic"}, "notes_on_the_results": {"notes": ["None of the figures below is given as a value, since its Eu has the moment of the trivalent ion, whose real orbital moment cancels its spin, so that the real crystal may lack the model's spins on Eu.", "In this calculation it is an insulator. Its spins are Eu 6.00 μB, with what they induce around them.", "The chief couplings in meV, each with the first atom's number of such neighbours: Eu–Eu +0.02 (4 at 4.83 Å), +0.02 (2 at 6.21 Å), −0.01 (4 at 6.82 Å), −0.01 (4 at 6.91 Å).", "All of one atom's couplings add up to: Eu +0.01 meV. The model fades them out between 7 and 14 Å, and each sum is of the faded ones, though the chief couplings are given whole.", "Cooled in UppASD, the model ends in a spiral or canted state, 0.04 meV per spin below this order. That gain is 88.0% of the cooled state's energy. In that state the Eu–Eu pairs at 6.82 Å that are parallel in this order have a mean cosine of −0.32, and the Eu–Eu pairs at 6.91 Å that are parallel in this order have a mean cosine of −0.42.", "In a classical Monte Carlo (UppASD) the cooled state orders at 0.16 K, against 0.39 K in mean field. That state isn't the collinear order that was calculated. Couplings from small turns may not hold so far from the calculated order, so they suggest only that turning some spins would lower it. The Curie–Weiss temperature is +0.05 K for these classical spins.", "In our tests this response put near neighbours' couplings up to about 4 meV too far in favour of the order that it started from. With couplings as weak as these, that can decide whether the order is stable, and raise its temperature and its magnons' energies and speeds.", "The remaining notes are on the crystal's structure and ground state.", "Its Eu has a moment of about 6 μB, which marks it as trivalent, or nearly so. The real trivalent ion has no moment in its ground state, since its orbital moment, which is left out here, cancels its spin. r²SCAN+rVV10 also puts its one empty majority-spin 4f level at or just above the Fermi level, which closes any real gap or makes it far too narrow."]}, "run_times": {"this_property": ["r²SCAN+U single point (52 atoms, 36 k-points, spin-polarised, light settings): 35 s on 16 vCPUs (AMD EPYC).", "r²SCAN+U single point with exchange couplings (52 atoms, 54 k-points, spin-polarised): 31 min on 32 vCPUs (Intel Xeon).", "UppASD, classical Heisenberg Monte Carlo temperature scan with the model's ground state (4 spins and 176 couplings per cell, supercells of some thousands of spins): 26 s on 16 vCPUs (AMD EPYC).", "Together these used 17 vCPU-hours."]}}